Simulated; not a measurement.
{"formula": "C5H17N2NaO11P2", "space_group": "P-1", "property": "effective masses", "method": {"name": "r²SCAN+rVV10 without spin–orbit coupling or phonons, as the bare bands' conductivity masses, averaged over each edge's carriers at 300 K", "program": "The DFT code and BoltzTraP2 26.3.1"}, "notes": ["A carrier's mass is the harmonic mean over directions.", "The distance to the next band is the least at one k-point, among the states within 0.1 eV of the edge.", "A density-of-states mass gives the effective density of states at 300 K, and can lie under the conductivity mass where a band isn't parabolic.", "Values are capped at 50 mₑ. A heavier mass is only rough, and the interpolation's noise can make it far too light.", "Coordinates of k are in the reciprocal axes of the conventional cell.", "The remaining notes are on the crystal's structure and ground state.", "The gap in r²SCAN+rVV10 is typically 20 to 30% too narrow, by our tests."], "caution": "Some of these results are doubtful; see the notes after them.", "values": {"electron_mass_mₑ": 7.3, "electron_masses_by_direction_mₑ": {"at 14° from a": 2.8, "at 15° from the normal to the ac plane": 19, "normal to the ab plane": "over 50"}, "electron_density_of_states_mass_mₑ": 6.1, "effective_density_of_conduction_states_at_300_K_per_cm3": 3.8e+20, "conduction_bottom_at": "zone-boundary point k = (0, 0.5, 0.5)", "distance_to_the_next_conduction_band_eV": 0.16, "hole_mass_mₑ": 11, "hole_masses_by_direction_mₑ": {"along a": 4.0, "at 13° from the normal to the ac plane": "over 50", "at 15° from c": "over 50"}, "hole_density_of_states_mass_mₑ": 12, "effective_density_of_valence_states_at_300_K_per_cm3": 1.1e+21, "valence_top_at": "zone-boundary point k = (0, 0, 0.5)", "distance_to_the_next_valence_band_eV": 0.0}, "structure": {"cell": {"a": 6.609, "b": 6.527, "c": 15.387, "alpha": 83.9, "beta": 83.36, "gamma": 85.95}, "sites": [["Na", "2i", 0.1524, 0.2886, 0.0542], ["C", "2i", 0.0599, 0.2057, 0.3987], ["C", "2i", 0.0844, 0.2378, 0.483], ["C", "2i", 0.2172, 0.1688, 0.3239], ["C", "2i", 0.2448, 0.7317, 0.5297], ["C", "2i", 0.3287, 0.3654, 0.2857], ["P", "2i", 0.1411, 0.5577, 0.2411], ["P", "2i", 0.4616, 0.7098, 0.7966], ["O", "2i", -0.0077, 0.0047, 0.1348], ["O", "2i", 0.019, 0.6539, 0.3166], ["O", "2i", 0.0241, 0.4493, 0.1823], ["O", "2i", 0.2076, 0.6409, 0.0039], ["O", "2i", 0.2704, 0.7291, 0.1821], ["O", "2i", 0.3221, 0.8684, 0.7489], ["O", "2i", 0.3288, 0.1428, 0.9303], ["O", "2i", 0.3477, 0.5041, 0.8203], ["O", "2i", 0.3763, 0.2366, 0.6489], ["O", "2i", 0.414, 0.4367, 0.3567], ["O", "2i", 0.46, 0.2236, 0.1232], ["N", "2i", 0.1059, 0.7234, 0.4746], ["N", "2i", 0.1472, 0.7757, 0.607], ["H", "2i", 0.1035, 0.0648, 0.8954], ["H", "2i", 0.1013, 0.9413, 0.8172], ["H", "2i", 0.1257, 0.6873, 0.41], ["H", "2i", 0.1512, 0.1035, 0.2721], ["H", "2i", 0.2187, 0.7978, 0.662], ["H", "2i", 0.1716, 0.85, 0.1666], ["H", "2i", 0.2191, 0.2368, 0.5163], ["H", "2i", 0.191, 0.5219, 0.8166], ["H", "2i", 0.2405, 0.6736, 0.0605], ["H", "2i", 0.2337, 0.2892, 0.6626], ["H", "2i", 0.3269, 0.6786, 0.9633], ["H", "2i", 0.3334, 0.0561, 0.3479], ["H", "2i", 0.3753, 0.2564, 0.8878], ["H", "2i", 0.3825, 0.1102, 0.6892], ["H", "2i", 0.4073, 0.7076, 0.515], ["H", "2i", 0.4177, 0.0222, 0.9153], ["H", "2i", 0.4881, 0.5649, 0.3391]], "relaxed_in": "r²SCAN+rVV10", "starting_structure": "a measured one from the Crystallography Open Database"}, "ground_state": {"method": "r²SCAN+rVV10", "program": "dft", "energy_above_hull_meV_per_atom": 133, "magnetic_order": "none"}, "notes_on_the_results": {"notes": ["The conduction band comes within 0.02 eV of its bottom at the zone-boundary point k = (0, 0.5, 0) too.", "Electrons, whose edge lies at the zone-boundary point k = (0, 0.5, 0.5): 2.81 mₑ at 14° from a, 18.9 at 15° from the normal to the ac plane and 20000 normal to the ab plane, with a harmonic mean of 7.34. Their band comes within 0.02 eV of that edge at the zone-boundary point k = (0, 0.5, 0), where the gap counts as direct. Their density-of-states mass, with all bands and valleys, is 6.14 mₑ. At the edge's own wavevector, the next band lies 0.30 eV higher. Among the states within 0.1 eV of the edge, that vertical distance falls to about 0.16 eV.", "The valence band comes within 0.02 eV of its top at the zone-boundary point k = (0, 0.5, 0) too.", "Holes, whose edge lies at the zone-boundary point k = (0, 0, 0.5): 4.01 mₑ along a, 59 at 13° from the normal to the ac plane and 100 at 15° from c, with a harmonic mean of 10.9. Their band comes within 0.02 eV of that edge at the zone-boundary point k = (0, 0.5, 0), where the gap counts as direct. Their density-of-states mass, with all bands and valleys, is 12.1 mₑ. At the edge's own wavevector, the next band lies 0.02 eV lower. Among the states within 0.1 eV of the edge, that vertical distance falls to zero.", "HSE06 puts the valence top near k = (0.25, 0, 0.5), so the holes' masses may differ from these."], "on_the_method": {"known_error": "We have no test on bands as narrow as its electrons' and holes', whose masses depend strongly on the functional, and whose real carriers often hop as small polarons."}}, "run_times": {"this_property": ["r²SCAN+rVV10 single point with band energies, 5 runs (76 atoms, 16 k-points): from 21 s (bands at 1 k-point) to 2.5 min (bands at 320 k-points) on 16 vCPUs (Intel Xeon), summing to 7.7 min.", "BoltzTraP2, band interpolation and Boltzmann transport (76 atoms, 6 bands, 307 irreducible k-points): 2 s on 4 vCPUs (Intel Xeon).", "Together these used 2.1 vCPU-hours."]}}